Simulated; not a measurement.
{"formula": "AgBiTe2", "space_group": "Pnma", "property": "orbital make-up of the electronic states", "method": {"name": "r²SCAN+rVV10, with Löwdin's projections of the states", "program": "our DFT code", "known_error": "In our tests on 61 crystals, our DFT code and VASP agreed within 0.05 eV on a centre and 1 point on a share nine times in ten, but another choice of orbitals often changes a share by 10 to 60% of itself, and typically moves a centre by 0.1 eV, or by 0.3 for an early metal's d and 0.7 for a metal's p."}, "notes": ["Our DFT code projects the states on free atoms' orbitals, made orthogonal by Löwdin's method, and our own script averages over energy, so counts and shares are approximate.", "A shell's centre is the mean energy of the middle 80% of its filled states, over all its element's atoms, and its marks are the means around their 10% and 90% points. Its count includes its share of the bonds, so a formally empty shell has one too.", "Energies are from the valence-band top, and states are counted down to −12 eV, or −17 for Bi 6s, Bi 6p, Te 5s and Te 5p. A shell may have gaps between its marks, so its centre is a mean and needn't be a level. Weight in a distant band can pull a mark far out, and the centre too.", "The shares of the highest filled and the lowest empty state are means over any states that are degenerate with them. Those within 0.3 eV can differ, since a flatter band nearby can outweigh that state.", "The rest of the states lies in shells that aren't named, such as most elements' outer s, or in no orbital, as between the atoms. Most metals' empty p shells aren't projected on, so their neighbours' counts and shares take in part of that weight.", "These states are calculated without spin–orbit coupling, which would split Bi 6p and Te 5p, and could mix or swap the make-up of the band edges.", "The remaining notes are on the crystal's structure and ground state.", "The ground state's band edges weren't searched for again with spin–orbit coupling, so its gap with that may be too wide. The ground state's two gaps alone don't show whether spin–orbit coupling has inverted the bands.", "r²SCAN+rVV10 puts Cu's and Ag's filled d levels too high, so such a compound's gap is typically 0.6 to 1.1 eV too narrow, and can close.", "With spin–orbit coupling a gap in r²SCAN+rVV10 is usually too narrow, unless the bands are inverted, so it needn't be nearer the real one than the gap without."], "caution": "The crystal's structure or ground state is in some doubt; see the notes after the results.", "values": {"filled_shells": {"Ag 4d": {"electrons_per_atom": 9.9, "centre_eV": -3.9, "lower_mark_eV": -4.6, "upper_mark_eV": -2.4}, "Bi 6s": {"electrons_per_atom": 2.0, "centre_eV": -10.74, "lower_mark_eV": -12.8, "upper_mark_eV": -4.6}, "Bi 6p": {"electrons_per_atom": 2.6, "centre_eV": null, "lower_mark_eV": null, "upper_mark_eV": -1.4}, "Te 5s": {"electrons_per_atom": 1.8, "centre_eV": -10.81, "lower_mark_eV": -12.3, "upper_mark_eV": -7.4}, "Te 5p": {"electrons_per_atom": 4.5, "centre_eV": -2.29, "lower_mark_eV": -4.8, "upper_mark_eV": -0.5}}, "shares_within_0.3_eV_of_the_valence_band_top_percent": {"Te 5p": 79, "Ag 4d": 10, "Bi 6s": 6, "Bi 6p": 2, "Te 5s": 1, "the rest": 3}, "shares_within_0.3_eV_of_the_conduction_band_bottom_percent": {"Bi 6p": 50, "Te 5p": 15, "Te 5s": 12, "Ag 4d": 1, "the rest": 21}, "shares_of_the_highest_filled_state_percent": {"Te 5p": 76, "Ag 4d": 9, "Bi 6s": 8, "Bi 6p": 2, "Te 5s": 1, "the rest": 4}, "shares_of_the_lowest_empty_state_percent": {"Bi 6p": 64, "Te 5s": 22, "Te 5p": 2, "Ag 4d": 1, "the rest": 11}}, "structure": {"cell": {"a": 7.463, "b": 4.492, "c": 15.37}, "sites": [["Ag", "4c", 0.253, 0.25, 0.2072], ["Bi", "4c", 0.25, 0.25, 0.9827], ["Te", "4c", 0.0943, 0.25, 0.6149], ["Te", "4c", 0.4098, 0.25, 0.3678]], "relaxed_in": "r²SCAN+rVV10", "starting_structure": "a calculated one from the Alexandria database"}, "ground_state": {"method": "r²SCAN+rVV10", "program": "our DFT code", "energy_above_hull_meV_per_atom": 62, "magnetic_order": "none"}, "notes_on_the_results": {"notes": ["Part of Bi 6p lies far down, among the s bands, which pull its lower mark down to −8.7 eV, and can pull its centre too, which comes out at −3.50 eV, so neither is given as a value.", "The remaining notes are on the crystal's structure and ground state.", "The crystal's relaxation moved far from the starting structure.", "Another structure of this formula, one from the Materials Project in space group R-3m, lies 49 meV per atom below the crystal."]}, "run_times": {"this_property": ["Our DFT code, r²SCAN+rVV10 single point with density of states (16 atoms, 84 k-points, 416-point k-mesh for the density of states): 53 s on 16 vCPUs (Intel Xeon)."]}}